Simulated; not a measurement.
{"formula": "K3Na2TlF9", "space_group": "P-3m1", "property": "Bader charges", "method": {"name": "r²SCAN, with Bader's analysis of the density", "program": "our DFT code", "known_error": "In our tests on over 100 crystals, our DFT code's and VASP's mean charges of an element differed by 0.01 e in the median, and by about 0.3 e at most, in perchlorates, where our DFT code's match a calculation with all the electrons."}, "notes": ["Sites are numbered by element in the order of the structure's list, and are given only where an element's atoms differ by 0.05 e or more.", "A Bader charge is not an oxidation state: in a salt it's usually smaller, and in an alloy it also counts how the atoms share the space.", "Our own script averages the atoms' charges, and gives any maximum of the density on a bond between two like atoms of a non-metal or metalloid to those atoms.", "Electrons between the atoms, as in an electride, count as an atom's unless the density has a maximum there.", "The values leave out spin–orbit coupling.", "The remaining notes are on the crystal's structure and ground state.", "Without a U, r²SCAN can turn an insulating oxide or halide with moments into a metal.", "r²SCAN can give a metal moments that are too large, or that the real one lacks, and can choose the wrong order."], "caution": "The crystal's structure or ground state is in some doubt; see the notes after the results.", "values": {"mean_charges_e": {"K": 0.91, "Na": 0.89, "Tl": 1.94, "F": -0.72}, "charges_of_unlike_sites_e": {"F1": -0.65, "F2": -0.75}, "mean_basin_volumes_Å3": {"K": 21.0, "Na": 7.2, "Tl": 14.4, "F": 17.0}}, "structure": {"cell": {"a": 6.015, "c": 7.804}, "sites": [["K", "1a", 0, 0, 0], ["K", "2d", "1/3", "2/3", 0.2916], ["Na", "2d", "1/3", "2/3", 0.8255], ["Tl", "1b", 0, 0, 0.5], ["F", "3e", 0.5, 0, 0], ["F", "6i", 0.1624, 0.8376, 0.6678]], "relaxed_in": "r²SCAN", "starting_structure": "a calculated one from the Alexandria database"}, "ground_state": {"method": "r²SCAN", "program": "our DFT code", "energy_above_hull_meV_per_atom": 68, "magnetic_order": "ferromagnetic", "kind_of_order_is_decided_in_this_method": false}, "notes_on_the_results": {"notes": ["The remaining notes are on the crystal's structure and ground state.", "The magnetic order is undecided, since the lowest states are too close to rank with confidence.", "The ground state's Fermi level lies about 0.1 eV below a gap of about 4.6 eV, with 1 hole between them for every 15 atoms."]}, "run_times": {"this_property": ["Our DFT code, r²SCAN single point with Bader charges (15 atoms, 486 k-points, spin-polarised): 48 s on 16 vCPUs (Intel Xeon)."]}}